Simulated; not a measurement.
{"formula": "CuInGeSe4", "space_group": "I-4", "property": "point defect", "of": {"defect": "N on Se's site"}, "method": {"name": "r²SCAN+rVV10 supercell at one k-point, searched from several starting structures in PBEsol, corrected for its size, and set against HSE06's band edges", "program": "VASP 6.6.1, with our DFT code for the band edges and the permittivity, and pydefect 0.10.1 for the correction", "known_error": "Twenty-four acceptors' levels were 0.26 eV from measured ones on average, and mostly too deep; formation energies were 0.5 eV off for Schottky and Frenkel pairs, nearly all in halides, and a like calculation of neutral oxygen vacancies was 0.8 eV off."}, "notes": ["Charges from +1 to −1 were calculated, in a supercell of 56 atoms whose images lie 11.5 Å apart. There, at one mean-value k-point, away from Γ, VASP relaxed nine defect structures with PBEsol, and then, with r²SCAN+rVV10, the best at each charge that the defect held. A relaxation stops, often at its first step in the second functional, once it is predicted to gain under 4 meV more in the first or 8 meV in the second, and that gain is counted. One that runs out of steps may have up to 50 meV left. The size correction (after Kumagai and Oba) uses a static permittivity of 10.7 to 11.8 by axis.", "N₂ is taken as no richer than at 1000 K and 1 bar, and all else is at 0 K.", "Only the nearest neighbours are listed, so longer bonds may be left out.", "The remaining notes are on the crystal's structure and ground state.", "r²SCAN+rVV10 puts Cu's and Ag's filled d levels too high, so such a compound's gap is typically 0.6 to 1.1 eV too narrow, and can close."], "caution": "Some of these results are doubtful; see the notes after them.", "structure": {"cell": {"a": 5.744, "c": 10.655}, "sites": [["Cu", "2a", 0, 0, 0], ["In", "2b", 0, 0, 0.5], ["Ge", "2c", 0, 0.5, 0.25], ["Se", "8g", 0.2372, 0.232, 0.137]], "relaxed_in": "r²SCAN+rVV10", "starting_structure": "a calculated one from the Materials Project"}, "values": {"host_band_gap_eV": 1.74, "stable_charges": [0, -1], "transition_levels": [{"charges": "0/-1", "above_valence_band_eV": 0.69, "below_conduction_band_eV": 1.05}], "formation_energy_with_fermi_level_at_valence_band_top_eV": {"0": 3.07, "-1": 3.76}, "formation_energy_with_fermi_level_in_mid_gap_eV": 2.9, "growth_for_these_energies": {"favours_the_defect": "most", "chemical_potentials_from_elements_at_0_K_eV": {"N": -1.03, "Se": -0.15}, "in_equilibrium_with": ["N₂ gas at 1000 K and 1 bar", "solid Cu₃GeSe₄ from OQMD", "solid CuIn₅Se₈ (structure by analogy)", "solid InGeSe₃ from OQMD"]}, "unpaired_electrons": {"0": 1, "-1": 0}, "capture_of_a_carrier": {"charge_before": 0, "captures": "electron", "zero_phonon_line_eV": 1.05, "relaxation_energy_eV": 0.17, "mean_phonon_energy_meV": 39, "huang_rhys_factor": 4.5, "classical_barrier_to_nonradiative_capture_eV": 1.1, "emission_peak_if_radiative_eV": 0.87, "emission_width_at_300_K_eV": 0.24}}, "ground_state": {"method": "r²SCAN+rVV10", "program": "our DFT code", "energy_above_hull_meV_per_atom": 0, "magnetic_order": "none"}, "notes_on_the_results": {"notes": ["Aligned by the mean electrostatic potential, HSE06's valence-band top lies 0.46 eV below r²SCAN+rVV10's, and its conduction-band bottom 0.23 eV above r²SCAN+rVV10's, whose gap is 1.05 eV with the supercell's settings. Unless it is said below, a deep level stays put while those edges move, so its depth changes by that edge's shift.", "At a charge of −1, it has 1 Ge at 1.80 Å, 1 Cu at 1.92 Å and 1 In at 2.09 Å, where Se had 1 Ge at 2.38 Å, 1 Cu at 2.40 Å and 1 In at 2.60 Å, and lies 0.5 Å off the site. At a charge of 0, with one unpaired electron and 67% of the atoms' spin on one N and one Cu, it has 1 Ge at 1.84 Å, 1 Cu at 1.90 Å and 1 In at 2.14 Å, where Se had 1 Ge at 2.38 Å, 1 Cu at 2.40 Å and 1 In at 2.60 Å, and lies 0.6 Å off the site.", "At a charge of 0 the defect can capture an electron from the conduction-band bottom, which frees 1.05 eV. The atoms then move, by 2.0 amu^½ Å in mass-weighted distance, and give 0.17 eV to phonons, so the emission peaks at 0.87 eV. Of that relaxation, 0.04 eV is the correction for the cell's size, mostly for the ions' polarisation beyond it. The motion and its forces are only those within the cell. By the forces that set off that motion, the phonons' mean energy is 39 meV, and so the Huang–Rhys factor is 4.5. That makes the band 0.19 eV wide at half its height in the cold, and 0.24 eV at 300 K. The two states' parabolas cross 1.1 eV up, which is the classical barrier to capture without light. Any error in HSE06's gap passes into these energies. Stiff modes rule the phonons' mean energy, so the Huang–Rhys factor is a lower bound. In our tests in GaN, this method's emission peaks were 0.15 to 0.9 eV too low.", "At a charge of +1 at least one starting structure didn't settle, or rearranged the whole cell, and is left out.", "Another form of this crystal is 2 meV per atom lower, so this one may be unstable to a distortion that this supercell can't hold."]}, "run_times": {"this_property": ["Our DFT code, r²SCAN single point, 2 runs (7 atoms): 8 s (4×4×4 k-mesh) and 12 s (245 k-points) on 4 vCPUs (AMD EPYC).", "Our DFT code, r²SCAN single point with band energies, 3 runs (7 atoms): from 7 s (4×4×4 k-mesh, bands at 3 k-points) to 14 s (4×4×4 k-mesh, bands at 62 k-points) on 4 vCPUs (AMD EPYC), summing to 28 s.", "Our DFT code, HSE06 single point with band energies (7 atoms, 5×5×5 k-mesh, bands at 2 k-points): 84 s on 16 vCPUs (AMD EPYC).", "Our DFT code, r²SCAN DFPT Γ-point phonons, permittivity and Born charges with their ground state (7 atoms, 128 k-points, 9×9×9 k-mesh for the density and further k-points of its own for the field's response): 6.8 min on 4 vCPUs (Intel Xeon 6975P-C).", "pydefect, finite-size charge corrections, 16 runs: 2 to 3 s each on 4 vCPUs (AMD EPYC), summing to 34 s.", "Its runs, timed or not, include those on the perfect crystal, and any on an element, but not those behind its hull of competing phases."]}}